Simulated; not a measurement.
{"formula": "CaAgScCl6", "space_group": "P-31c", "property": "orbital make-up of the electronic states", "method": {"name": "r²SCAN+rVV10, with Löwdin's projections of the states", "program": "our DFT code", "known_error": "In our tests on 61 crystals, our DFT code and VASP agreed within 0.05 eV on a centre and 1 point on a share nine times in ten, but another choice of orbitals often changes a share by 10 to 60% of itself, and typically moves a centre by 0.1 eV, or by 0.3 for an early metal's d and 0.7 for a metal's p."}, "notes": ["Our DFT code projects the states on free atoms' orbitals, made orthogonal by Löwdin's method, and our own script averages over energy, so counts and shares are approximate.", "A shell's centre is the mean energy of the middle 80% of its filled states, over all its element's atoms, and its marks are the means around their 10% and 90% points. Its count includes its share of the bonds, so a formally empty shell has one too.", "Energies are from the valence-band top, and states are counted down to −12 eV, or −17 for Sc 3d and Cl 3p. A shell may have gaps between its marks, so its centre is a mean and needn't be a level. Weight in a distant band can pull a mark far out, and the centre too.", "The shares of the highest filled and the lowest empty state are means over any states that are degenerate with them. Those within 0.3 eV can differ, since a flatter band nearby can outweigh that state.", "The rest of the states lies in shells that aren't named, such as most elements' outer s, or in no orbital, as between the atoms. Most metals' empty p shells aren't projected on, so their neighbours' counts and shares take in part of that weight.", "The empty d shell of Ca is projected on for the shares, and not for the counts.", "The d shells of Ca and Sc are wide enough to take in part of the neighbours' states, so their weight in the filled states can be too high.", "The remaining notes are on the crystal's structure and ground state.", "r²SCAN+rVV10 puts Cu's and Ag's filled d levels too high, so such a compound's gap is typically 1 to 2 eV too narrow, and can close."], "structure": {"cell": {"a": 6.658, "c": 11.63}, "sites": [["Ag", "2b", 0, 0, 0], ["Ca", "2c", "1/3", "2/3", 0.25], ["Sc", "2d", "2/3", "1/3", 0.25], ["Cl", "12i", 0.0258, 0.3606, 0.6271]], "relaxed_in": "r²SCAN+rVV10", "starting_structure": "a calculated one from the Alexandria database"}, "values": {"filled_shells": {"Ag 4d": {"electrons_per_atom": 9.9, "centre_eV": -1.35, "lower_mark_eV": -3.1, "upper_mark_eV": -0.2}, "Sc 3d": {"electrons_per_atom": 1.5, "centre_eV": null, "lower_mark_eV": null, "upper_mark_eV": -1.3}, "Cl 3p": {"electrons_per_atom": 5.6, "centre_eV": -2.41, "lower_mark_eV": -3.6, "upper_mark_eV": -1.0}}, "shares_within_0.3_eV_of_the_valence_band_top_percent": {"Ag 4d": 56, "Cl 3p": 39, "Sc 3d": 2, "Ca 3d": 1, "the rest": 2}, "shares_within_0.3_eV_of_the_conduction_band_bottom_percent": {"Sc 3d": 80, "Cl 3p": 7, "Ca 3d": 2, "the rest": 10}, "shares_of_the_highest_filled_state_percent": {"Ag 4d": 53, "Cl 3p": 44, "Sc 3d": 1, "Ca 3d": 1, "the rest": 2}, "shares_of_the_lowest_empty_state_percent": {"Sc 3d": 73, "Cl 3p": 5, "Ca 3d": 2, "the rest": 20}}, "ground_state": {"method": "r²SCAN+rVV10", "program": "our DFT code", "energy_above_hull_meV_per_atom": 15, "magnetic_order": "none"}, "notes_on_the_results": {"notes": ["Part of Sc 3d lies far down, among the s bands, which pull its lower mark down to −11.4 eV, and can pull its centre too, which comes out at −3.40 eV, so neither is given as a value."]}, "run_times": {"this_property": ["Our DFT code, r²SCAN+rVV10 single point with density of states, 2 runs (18 atoms, 75 k-points, 500-point k-mesh for the density of states): 34 to 39 s each on 16 vCPUs (Intel Xeon).", "Of these, the runs added for the analysis of the shells (methods run: r²SCAN+rVV10) used 9.1 vCPU-minutes.", "Of these, the runs added for the analysis of the band edges (methods run: r²SCAN+rVV10) used 10 vCPU-minutes.", "A calculation may also rest on runs that weren't added for it."]}}